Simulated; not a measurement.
{"fragment": "CHCCC", "formula": "C4H", "face": "Al₃Ta(110)", "about": "Part of a network of reactions for the thermal atomic layer deposition of Al3Ta on itself. The slab was cut from the crystal at rev-vdW-DF2's lattice (a = 3.846, c = 8.550 Å), and is 8.1 Å thick, with its lowest 57% of atoms held and Al outermost. In rev-vdW-DF2 it had the lowest surface energy of 23 endings of 9 low-index faces that aren't polar, each in its smallest cell, at chemical potentials midway between those of the film's equilibria with its two neighbouring solids. In rev-vdW-DF2's tests of this slab with Cl, CO and an adatom, a finer k-mesh than the energies' moved an energy of adsorption by up to 0.01 eV (0.7%), a wider cell (where the site was the same) by 0.01 eV (0.6%), and more held layers by 0.04 eV (2.3%), where the percentages are of those energies' mean size.", "method": "Plane-wave PAW DFT. rev-vdW-DF2 made the structures and vibrations, from starts that learned potentials proposed, and r²SCAN+rVV10, optB88-vdW and RPBE are single points on those structures. optB88-vdW is close kin to rev-vdW-DF2, so their agreement shows little, and RPBE has no dispersion, so it binds large fragments too weakly. A star marks what is adsorbed. Each fragment is alone in its cell on a clean face, where a film that grows is crowded and rough. Energies are electronic, with no zero-point energy unless they say so. The slab is Al66Ta18, with its lowest 48 atoms held, in a cell of 1.40 nm² by 25 Å, with a dipole correction. Its k-mesh is 2×2 shifted for structures and 3×3 for energies, which are extrapolated from a Gaussian smearing of 0.2 eV. Each energy had a search for lower electronic states. rev-vdW-DF2's also tested for a magnet, and the other methods have spin only where it found one. Free molecules and solids were relaxed in rev-vdW-DF2 too, in cells and meshes of their own, and each method has one cutoff for them and the slab. Atoms count as bonded within 1.22 times the sum of their covalent radii plus 0.1 Å, and hollows of different stacking aren't told apart. Wavenumbers are with the slab held still, so by the reduced mass the stretch of a bond to one of its atoms is too low, by up to about half where that atom is much the lighter.", "search": "The learned potential PET-MAD relaxed 112 starts, which were made by docking it at random sites. It then tried 64 changes to the lowest. Another learned potential relaxed 144 more starts. DFT relaxed 2 of the proposed structures.", "known_errors": ["Against 9 binding energies of H, O and small molecules on Ru, Rh and Ir, derived from measurements, the mean absolute error was 0.33 eV (29% of the mean size) in rev-vdW-DF2, 0.49 (43%) in r²SCAN+rVV10, 0.33 (29%) in optB88-vdW and 0.29 (25%) in RPBE. In rev-vdW-DF2, all of them were too strong. RPBE's error is mostly that of NH₃ and two alkanes, which it binds too weakly or not at all. In rev-vdW-DF2, 7 differences between them of over 0.2 eV (0.61 on average) were 25% off, and 100% had the right sign. So rev-vdW-DF2 missed our pass mark (0.2 eV and 25%, with differences under 50% off and 85% right in sign). Trends between faces are barely tested. No measured case had a halogen, a precursor or a large ligand, or was on Mo or a compound.", "A random 75 early fragments were searched again, about three times as hard and from another seed. In rev-vdW-DF2 that found a state over 0.1 eV lower (3% of a mean formation energy) in 6 of them, by at most 0.8 eV. The larger ones among them had had about 50 to 65 starts on PET-MAD, where later ones have 112."], "first_starts_that_became_something_else_on_PET-MAD": {"CCHCC*": 2, "CCCC* + H*": 1, "cyclo[CCCCH]*": 1, "cyclo[C(C)CCH]*": 1}, "formation_energy_eV": {"reaction": "4 CH4(g) → CHCCC* + 7.5 H2(g)", "rev-vdW-DF2": 6.71, "r²SCAN+rVV10": 7.45, "optB88-vdW": 6.57, "RPBE": 7.88, "range": "1.31 eV, 18% of their mean size (0.88 eV without RPBE)", "signs": "agree"}, "in_rev-vdW-DF2": {"bonded": "C to 2 Al and 1 Ta (×2); C to 1 Ta; C to 2 Al", "bonds_to_the_slab_Å": {"C1–Al(s)": [1.94, 1.94], "C1–Ta(s)": [2.66], "C2–Ta(s)": [2.38], "C3–Al(s)": [2.29, 2.3], "C3–Ta(s)": [2.3], "C4–Al(s)": [1.99, 1.99]}, "own_bonds_Å": {"C1–C2": 1.33, "C2–C3": 1.3, "C3–C4": 1.44, "C4–H5": 1.1}, "bader_charge_e": "not given, as its basins were doubtful", "work_function_eV": {"clean": 4.01, "with_it": 4.12}, "d_band_centre_of_the_bonded_atoms_when_clean_eV": 0.47, "largest_move_of_a_slab_atom_Å": 0.35, "wavenumbers_cm-1": "202 231 282 374 377 442 477 502 589 714 862 1010 1332 1758 3019", "structure_Å": "C1 0.00 0.00 1.04; C2 0.00 -1.30 1.32; C3 0.00 -2.58 1.09; C4 0.00 -3.95 1.52; H5 0.00 -4.19 2.59; Ta(s) 0.00 -1.67 -1.03; Al(s) -1.57 0.67 0.12; Al(s) 1.57 0.66 0.11; Al(s) 1.47 -4.10 0.18; Al(s) -1.46 -4.09 0.18"}, "run_times": ["a search for a fragment's poses with the learned potential PET-MAD (89 atoms): 638 s on 16 vCPUs (Intel Xeon).", "relaxations with a learned potential, and not DFT (89 atoms): 20 s on one shared H100.", "rev-vdW-DF2 relaxation of a slab, 3 runs (84 to 89 atoms): 35 to 413 s each on 16 vCPUs (AMD EPYC, Intel Xeon).", "rev-vdW-DF2 single point on a slab, with a search for lower electronic states, 3 runs (84 to 89 atoms): 18 to 240 s each on 16 vCPUs (AMD EPYC).", "r²SCAN+rVV10 single point on a slab, with a search for lower electronic states, 2 runs (84 to 89 atoms): 126 to 322 s each on 16 vCPUs (AMD EPYC, Intel Xeon).", "optB88-vdW single point on a slab, with a search for lower electronic states, 2 runs (84 to 89 atoms): 29 to 101 s each on 16 vCPUs (AMD EPYC).", "RPBE single point on a slab, with a search for lower electronic states, 2 runs (84 to 89 atoms): 28 to 42 s each on 16 vCPUs (AMD EPYC).", "rev-vdW-DF2 force constants of an adsorbate by finite differences in the DFT code (89 atoms): 434 s on 16 vCPUs (AMD EPYC)."]}